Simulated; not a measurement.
{"formula": "BiTa7O19", "space_group": "P6_322", "property": "second-order optical susceptibility", "method": {"name": "the symmetry of the structure as r²SCAN relaxed it, within 0.03 Å", "program": "dft", "known_error": "It is exact for that structure, but the relaxation can lose a weak distortion, and can't find one that the starting structure's symmetry forbids."}, "notes": ["It is zero at low frequency, since the point group allows only d₁₄ = −d₂₅, which Kleinman's symmetry forbids there. At higher frequencies d₁₄ needn't be zero.", "The values leave out spin–orbit coupling.", "The remaining notes are on the crystal's structure and ground state.", "With spin–orbit coupling a gap in r²SCAN is usually too narrow, so it needn't be nearer the real one than the gap without."], "caution": "The crystal's structure or ground state is in some doubt; see the notes after the results.", "structure": {"cell": {"a": 6.237, "c": 20.11}, "sites": [["Bi", "2c", "1/3", "2/3", 0.25], ["Ta", "2d", "1/3", "2/3", 0.75], ["Ta", "12i", 0.0026, 0.3597, 0.9059], ["O", "4f", "1/3", "2/3", 0.1125], ["O", "4f", "1/3", "2/3", 0.5907], ["O", "6g", 0.3968, 0, 0], ["O", "12i", 0.0024, 0.2459, 0.4036], ["O", "12i", 0.0478, 0.4302, 0.8065]], "relaxed_in": "r²SCAN", "starting_structure": "a calculated one from the Materials Project"}, "values": {"powder_d_pm_per_V": 0.0, "largest_d_with_pump_and_harmonic_polarised_alike_pm_per_V": 0.0}, "ground_state": {"method": "r²SCAN", "program": "dft", "energy_above_hull_meV_per_atom": 9, "magnetic_order": "none"}, "notes_on_the_results": {"notes": ["The remaining notes are on the crystal's structure and ground state.", "In a separate calculation of its elastic constants at 0 K, a strain lowered the structure's energy, so it came out mechanically unstable. These values are for it undistorted.", "The crystal lies 9 meV per atom above another structure of this formula, a measured one (COD 1561859) in space group P-6c2.", "The ground state's band edges weren't searched for again with spin–orbit coupling, so its gap with that may be too wide.", "Without spin–orbit coupling, a wide gap in r²SCAN of an oxide of Bi is typically within about 10% of the measured edge of absorption."]}}